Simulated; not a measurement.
{"formula": "TaNbFe4", "space_group": "F-43m", "property": "magnetic ground state among collinear orders", "method": {"name": "r²SCAN", "program": "dft", "known_error": "On metals of V to Ni other than oxides and halides in our tests, it told rightly whether a magnet has a net moment or is an antiferromagnet in 82 of 96, made strong magnets' net moments 14% too large on average, and gave moments to 13 of 22 that have no magnetic order. Its competing phases and elements may have used any of our builds. Put on one zero, their energies agreed within 0.13 meV per atom in nine of ten, but about one magnetic run in fifty ended in another state."}, "notes": ["The moments are spins alone, and a site's is that within a sphere whose radius is about 0.4 of its atom's shortest bond.", "The values with spin–orbit coupling rest on a further run, with no atom moved and the spins started along c. All the others leave it out.", "The polarisation is averaged over about 0.1 eV.", "Moments that are too large can reverse the polarisation's sign, as they do in iron.", "r²SCAN puts the magnetic metals Cr, Fe and Co too low in energy beside many of their compounds, so one that has been made can seem unstable, most of all where that element is among its competing phases.", "In our tests r²SCAN made most magnetic metals' net moments too large, a few by over half. A weak moment can be several times too large, and even a large one may not be real."], "caution": "Some of these results are doubtful; see the notes after them.", "values": {"magnetic_order": "ferromagnetic", "kind_of_order_is_decided_in_this_method": true, "net_moment_μB_per_formula_unit": 8.68, "magnetisation_T": 1.25, "site_moments_μB": {"Ta": -0.27, "Nb": -0.18, "Fe": 2.45}, "spin_polarisation_at_fermi_level_percent": 45, "with_spin_orbit": {"sizes_of_spin_moments_μB": {"Ta": 0.27, "Nb": 0.2, "Fe": 2.43}, "net_spin_moment_μB_per_formula_unit": 8.58}, "without_it_on_the_same_k_points": {"sizes_of_spin_moments_μB": {"Ta": 0.26, "Nb": 0.18, "Fe": 2.44}, "net_spin_moment_μB_per_formula_unit": 8.63}, "list_of_orders": [{"order": "parallel spins", "energy_meV_per_magnetic_atom": 0}, {"order": "spins opposed in 1/4 of the Fe–Fe pairs at 2.43 Å and half at 4.21 Å", "energy_meV_per_magnetic_atom": 26}, {"order": "spins opposed in 1/3 of the Fe–Fe pairs at 2.43 Å and 2/3 at 4.21 Å", "energy_meV_per_magnetic_atom": 107}, {"order": "spins opposed in 2/3 of the Fe–Fe pairs at 2.43 Å and 2/3 at 4.21 Å", "energy_meV_per_magnetic_atom": 215}]}, "structure": {"cell": {"a": 6.874}, "sites": [["Ta", "4a", 0, 0, 0], ["Nb", "4c", 0.25, 0.25, 0.25], ["Fe", "16e", 0.6249, 0.6249, 0.6249]], "relaxed_in": "r²SCAN", "starting_structure": "a calculated one from the Alexandria database"}, "ground_state": {"method": "r²SCAN", "program": "dft", "energy_above_hull_meV_per_atom": 6}, "notes_on_the_results": {"notes": ["By their coarse meshes of k-points, the list's energies can be several meV off.", "The opposed moments on Ta are too small to count in the order's name, and over 0.5 μB they would make it ferrimagnetic.", "This is the lowest state found from eight collinear starts. The list's distances and energies, per Fe, are from rougher runs with fewer k-points, on the structure relaxed from parallel spins. With the two compared states relaxed and with the full k-points, the best other state lies 23 meV per Fe higher. The list leaves out further states, from +37 up."]}}